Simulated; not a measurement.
{"formula": "Ca2BiSbO6", "space_group": "R3", "property": "large polarons", "method": {"name": "r²SCAN, by Fröhlich's model and Feynman's solution of it, from the band masses, the Born charges and the vibrations at Γ", "program": "dft", "known_error": "In our tests on six simple semiconductors and halides, the electrons' coupling lay within 20% of the value that follows from measurements in five (listed by Devreese, arXiv:cond-mat/0004497) and was half of it in CuCl (whose measured phonon we took from memory), and holes, edges of d or f bands and compounds of Pb, Bi or Po weren't tested."}, "notes": ["Spin–orbit coupling is left out. Where an edge is made of the levels of Bi or Sb, other than s levels, it can change that carrier's mass severalfold, and the other values change with the mass.", "Masses are in electron masses, at the polar phonons' energy from each band edge, and α is the Fröhlich coupling. The model leaves out short-range forces, which can trap a carrier whatever its α.", "Here k is in the reciprocal vectors of the cell that is given.", "The remaining notes are on the crystal's structure and ground state.", "With spin–orbit coupling a gap in r²SCAN is usually too narrow, so it needn't be nearer the real one than the gap without."], "structure": {"cell": {"a": 5.733, "c": 14.983}, "sites": [["Ca", "3a", 0, 0, 0], ["Ca", "3a", 0, 0, 0.4904], ["Bi", "3a", 0, 0, 0.2196], ["Sb", "3a", 0, 0, 0.7064], ["O", "9b", 0.0155, 0.3912, 0.4386], ["O", "9b", 0.0721, 0.6899, 0.2853]], "relaxed_in": "r²SCAN", "starting_structure": "a calculated one from the Alexandria database"}, "values": {"electron_frohlich_coupling": 2.11, "electron_polaron_binding_meV": 137, "electron_polaron_mass_m_e": 1.1, "hole_frohlich_coupling": 4.11, "hole_polaron_binding_meV": 275, "hole_polaron_mass_m_e": null, "mean_longitudinal_polar_phonon_meV": 63}, "ground_state": {"method": "r²SCAN", "program": "dft", "energy_above_hull_meV_per_atom": 43, "magnetic_order": "none"}, "notes_on_the_results": {"notes": ["ε∞ is 4.46 and ε₀ is 18.0, and 1/ε∞ − 1/ε₀, as a mean over directions, is 0.168. The longitudinal polar modes that screen most lie between 29 and 82 meV.", "Electrons, at the zone-boundary point k = (0.5, 0, 0.5): the conductivity mass is 0.70, and α uses ⟨√m⟩² = 0.70. Summed over the polar modes, α is 2.11, and with a mean phonon of 63 meV the length √(ħ/2mω) is 9.3 Å. The polaron is bound by 137 meV, and its mass is 1.1. Another valley at the zone-boundary point k = (0, 0, 1.5), 0.09 eV further from the gap, is left out.", "Holes, at the zone-boundary point k = (0, 0.5, 1): the conductivity mass is 2.2, and α uses ⟨√m⟩² = 2.6. Summed over the polar modes, α is 4.11, and with a mean phonon of 63 meV the length √(ħ/2mω) is 4.8 Å. The polaron is bound by 275 meV, and its mass is 9.3. With the band's anisotropy, the coupling adds to the polaron's mass, to first order, as α = 5.92 would in a round band. By direction and band, the masses run from about 0.88 to 13 or more, so one mass stands for them only roughly. The polaron's mass counts as no value, since at so strong a coupling it rises steeply with any error in α, and the carrier may trap itself.", "Each band within 0.12 eV of an edge is calculated out to 0.4 Å⁻¹ from it, and interpolated smoothly between the calculated directions. The conductivity mass is from the carriers' mean squared speed in those bands, by Boltzmann's weights. Their kT is set to two fifths of the phonons' energy, so that a parabolic band's current would be carried at that energy.", "For the coupling and the range of masses, a band is taken as a parabola in each direction, which understates α and the polaron's mass where it flattens further out. Where it doesn't reach the phonons' energy, the parabola is fitted where it comes nearest to that, and is rough. In the coupling, a split-off band counts by its Boltzmann factor at 300 K, or is left out if it's over 0.04 eV away and flat in some direction. A polaron's mass is the conductivity mass times the factor that Feynman's whole solution gives for the ellipsoid that best fits its band.", "The remaining notes are on the crystal's structure and ground state.", "Without spin–orbit coupling, a wide gap in r²SCAN of an oxide of Bi is typically within about 10% of the measured edge of absorption."]}, "run_times": {"this_property": ["r²SCAN DFPT Γ-point phonons, permittivity and Born charges with their ground state (10 atoms, 4×4×4 k-mesh, further k-points of its own for the field's response): 33 s on 16 vCPUs (Intel Xeon).", "r²SCAN single point with band energies, 2 runs (10 atoms, 4×4×4 k-mesh, bands at 189 k-points): 7 to 8 s each on 16 vCPUs (AMD EPYC).", "r²SCAN single point with band energies, 3 runs (10 atoms, 4×4×4 k-mesh): from 9 s (bands at 10 k-points) to 11 s (bands at 9 k-points) on 4 vCPUs (Intel Xeon), summing to 30 s.", "Together these used 15 vCPU-minutes."]}}